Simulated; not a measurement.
{"formula": "Gd2Te4SO14", "space_group": "P-1", "property": "band gap", "method": {"name": "HSE06, without phonons or spin–orbit coupling, but for the values that name the coupling", "program": "dft", "known_error": "In our tests on crystals other than halides to which it gave 4 to 6 eV, HSE06 missed 14 measured band gaps by 0.4 eV on average, nearly always too narrow, and 28 edges of absorption by as much, either way."}, "notes": ["The least direct gap is taken within one spin.", "HSE06's band edges were sought on its k-mesh, at points where the ground state's bands lie at or near their edges, and where its own levels pointed to a narrower gap. So a place that symmetry doesn't fix is usually taken from those bands, and is only rough.", "That is with the moments along c, and is only an estimate, since a magnet's band edges may be other states in the two methods.", "Coordinates of k are in the reciprocal axes of the conventional cell.", "The remaining notes are on the crystal's structure and ground state.", "r²SCAN can choose the wrong magnetic order, or give one to a crystal that really has none."], "caution": "The crystal's structure or ground state is in some doubt; see the notes after the results.", "structure": {"cell": {"a": 6.893, "b": 9.419, "c": 10.004, "alpha": 90.07, "beta": 72.78, "gamma": 88.22}, "sites": [["Gd", "2i", 0.1324, 0.197, 0.4189], ["Gd", "2i", 0.2594, 0.9761, 0.7198], ["Te", "2i", 0.1261, 0.2523, 0.0432], ["Te", "2i", 0.2599, 0.8933, 0.2153], ["Te", "2i", 0.4281, 0.6371, 0.8592], ["Te", "2i", 0.4432, 0.6951, 0.458], ["S", "2i", 0.0213, 0.4541, 0.7169], ["O", "2i", 0.0193, 0.9222, 0.3661], ["O", "2i", 0.0344, 0.3823, 0.5832], ["O", "2i", 0.0828, 0.1221, 0.1921], ["O", "2i", 0.0879, 0.4057, 0.2794], ["O", "2i", 0.09, 0.6293, 0.1621], ["O", "2i", 0.1822, 0.1157, 0.9045], ["O", "2i", 0.2197, 0.8051, 0.5629], ["O", "2i", 0.2304, 0.4791, 0.7228], ["O", "2i", 0.2254, 0.7804, 0.8864], ["O", "2i", 0.3671, 0.1631, 0.5599], ["O", "2i", 0.3895, 0.7317, 0.2813], ["O", "2i", 0.3987, 0.0238, 0.2913], ["O", "2i", 0.4207, 0.2543, 0.0451], ["O", "2i", 0.4453, 0.3137, 0.3258]], "relaxed_in": "r²SCAN", "starting_structure": "a measured one from the Crystallography Open Database"}, "values": {"band_gap_eV": 4.88, "gap_type": "indirect, but nearly direct", "valence_top_at": "zone-boundary point k = (0.5, 0, 0.5)", "conduction_bottom_at": "zone-boundary point k = (0.5, 0.5, 0.5)", "least_direct_gap_eV": 4.9, "least_direct_gap_at": "near k = (−0.43, 0.22, 0.27)", "band_gap_with_spin_orbit_eV": 4.83}, "ground_state": {"method": "r²SCAN", "program": "dft", "energy_above_hull_meV_per_atom": 0, "band_gap_eV": 3.97, "band_gap_with_spin_orbit_eV": 3.93, "magnetic_order": "ferrimagnetic", "kind_of_order_is_decided_in_this_method": false}, "notes_on_the_results": {"notes": ["Both edges belong to the spin of the negative moments.", "The gap with spin–orbit coupling is HSE06's, less the 0.05 eV that the coupling takes from the gap in r²SCAN on this structure.", "The remaining notes are on the crystal's structure and ground state.", "The magnetic order is undecided, since the lowest states are too close to rank with confidence. Its opposed Gd moments are equal, as in an antiferromagnet, and it counts as ferrimagnetic only because no symmetry relates their sites."]}, "run_times": {"this_property": ["HSE06 single point with band energies (42 atoms, 12 k-points, bands at 8 k-points, spin-polarised): 1.8 min on 32 vCPUs (AMD EPYC)."]}}